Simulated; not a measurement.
{"formula": "SeO2", "space_group": "P2_12_12_1", "property": "lattice thermal conductivity", "of": {"temperature_K": 600}, "method": {"name": "the phonons' Boltzmann equation with three-phonon, four-phonon and isotope scattering, and wave-like tunnelling between branches, on forces from r²SCAN+rVV10", "program": "The DFT code, phono3py 4.13 and FourPhonon 1.3, with our own scripts for the force constants", "known_error": "In our tests near 300 K, some in PBEsol, crystals that were too anharmonic for this method or had imaginary modes came out at 0.3 to 4 times the measured value."}, "notes": ["An element's sites are numbered in the order in which the structure lists them.", "Wavevectors q are in the reciprocal axes of the conventional cell.", "The remaining notes are on the crystal's structure and ground state.", "The gap in r²SCAN+rVV10 is typically 20 to 30% too narrow, by our tests."], "caution": "Some of these results are doubtful; see the notes after them.", "structure": {"cell": {"a": 4.285, "b": 4.993, "c": 8.026}, "sites": [["Se", "4a", 0.1718, 0.0676, 0.4024], ["O", "4a", 0.1959, 0.1971, 0.2174], ["O", "4a", 0.2203, 0.6386, 0.0334]], "relaxed_in": "r²SCAN+rVV10", "starting_structure": "a calculated one from the Alexandria database"}, "values": {"conductivity_W_per_m_K": null}, "ground_state": {"method": "r²SCAN+rVV10", "program": "dft", "energy_above_hull_meV_per_atom": 20, "magnetic_order": "none"}, "notes_on_the_results": {"notes": ["The conductivity isn't settled, since at 600 K the calculated widths of its phonons are on average 9.7% of their frequencies, and we trust this perturbation theory only up to 8%. Without four-phonon scattering, whose calculated rates are unsure once they are so high, the mean width would be 5.2%. The fitted force constants give no imaginary phonon.", "Much of the heat would pass by tunnelling between modes, which this method overestimates in a crystal of weakly bound layers, chains or molecules. The solution itself came to 1.20 W/(m K), as a mean over directions. That and the figures below may be far off, and count as no values. In our tests, crystals that were too anharmonic mostly came out at 0.4 to 0.9 times their measured conductivities, but CuI at 4 times. The force constants were fitted to the forces in 118 randomly displaced supercells, with Born charges found by perturbation theory with r²SCAN.", "By direction, the solution came to 1.65 W/(m K) along a, 0.75 along b and 1.21 along c. The lowest isn't settled, since much of it is tunnelling between modes, which this method overestimates across weakly bound layers or chains. The middle principal value, 1.21, may be too high, since 43% of it is tunnelling between modes, which this method overestimates across weakly bound chains or molecules.", "The heat capacity is 2.66 MJ/(m³ K). In displacements as large as classical thermal motion's, the cubic forces are 21% of the harmonic ones. The strongest bonds set that figure, which says little of a loosely held atom. Over all the modes, most of which carry little heat, the phonons' widths are on average 9.7% of their frequencies, and would be 5.2% without four-phonon scattering. Four-phonon collisions make 27% of the scattering of those that carry the heat.", "Half of the heat is carried by phonons below 50 cm⁻¹, and nine tenths below 558, in a spectrum that reaches 972 and whose widest gap runs from 719 to 888. Half is carried by free paths of over 4.3 nm, in modes that hold 1.6% of the heat capacity. Half is carried by phonons that are faster than 2.3 km/s, and half by those that live longer than 1.8 ps. These medians follow whichever modes still carry the heat, so more scattering can raise them.", "By frequency, in steps of 100 cm⁻¹ from zero, the shares of the heat are 78, 3, 2, 3, 1, 6 and 5%, with 2% above 700. By branch, counted from the lowest at each wavevector, the first 6 carry 20, 24, 22, 6, 5 and 2%, and the other 30 together 22%.", "These are the 8 modes with the largest shares of the heat on this mesh of 693 wavevectors, each with its number of equivalent wavevectors, its frequency, speed and lifetime, and their joint share: branch 3 at q = (1/11, 0, 0), ×2, 31 cm⁻¹, 4.1 km/s, 13 ps, 3.5%; branch 2 at q = (1/11, 1/9, 1/7), ×8, 34 cm⁻¹, 2.9 km/s, 6.3 ps, 2.5%; branch 3 at q = (1/11, 1/9, 0), ×4, 34 cm⁻¹, 3.7 km/s, 5.5 ps, 2.1%; branch 3 at q = (0, 1/9, 0), ×2, 21 cm⁻¹, 2.7 km/s, 15 ps, 2.0%; branch 3 at q = (1/11, 0, 1/7), ×4, 33 cm⁻¹, 3.8 km/s, 4.9 ps, 1.9%; branch 2 at q = (1/11, 0, 1/7), ×4, 26 cm⁻¹, 3.2 km/s, 6.3 ps, 1.7%; branch 3 at q = (0, 0, 1/7), ×2, 23 cm⁻¹, 3.8 km/s, 8.6 ps, 1.6%; branch 2 at q = (1/11, 1/9, 2/7), ×8, 39 cm⁻¹, 3.1 km/s, 3.6 ps, 1.5%. The modes nearest Γ also stand for the longer waves that the mesh misses, so their shares, and those of the lowest frequencies, depend on the mesh. The four-phonon rates are sampled at random, so the lifetime and share of a mode that is scattered mostly that way can be far off.", "It would be 34% higher without four-phonon scattering, the same with one isotope of each element, and the same by relaxation times, which treat every collision as resisting the flow. Tunnelling between modes gives 32% of it, or 0.38 W/(m K), which is left out of the shares of the heat above. Our own correction for the longest sound waves, which phono3py's mesh samples poorly, gives 7% of the conductivity. In grains of 100 nm, whose walls scatter every phonon, it is 1.13 W/(m K), or 94% as much. That includes 0.38 W/(m K) of tunnelling, which was calculated again with the walls' scattering added to the modes' widths. Of the heat in those grains, tunnelling aside, half is carried below 53 cm⁻¹ and nine tenths below 572, and the lowest three branches carry 62%. Tunnelling isn't calculated again for the mean values without four-phonon scattering and with one isotope of each element, but is held at 0.38 W/(m K).", "By the fitted force constants, the lowest optical mode at Γ is 48 cm⁻¹, moving the atoms mostly along a, with 79% of its kinetic energy on Se and 21% on O (17% on O2); and the lowest mode of the waves that double the cell, at q = (0, 0, 1/2), is 33 cm⁻¹, moving the atoms mostly along a, with 75% of its kinetic energy on Se and 25% on O (16% on O2). Under 40 cm⁻¹ the fit can be off by tens of cm⁻¹, and can hide a weak instability. A mode can be low because its atoms are heavy, so these shares needn't show which atom is held most loosely.", "At 600 K its phonons are strongly damped. Heat then also shifts their frequencies, which is left out, and can change the value by a third or more.", "A separate calculation of its harmonic spectrum, by frozen waves, found no imaginary mode at its own wavevectors.", "The remaining notes are on the crystal's structure and ground state.", "The crystal lies 20 meV per atom above another structure of this formula, a measured one (COD 9008418) in space group P4_2/mbc."]}, "run_times": {"this_property": ["Drawing of randomly displaced supercells: 1 s on 4 vCPUs (AMD EPYC).", "r²SCAN+rVV10 single point, 40 runs: from 15 s (36 atoms, 6 k-points) to 25 s (60 atoms, 3 k-points) on 4 vCPUs (AMD EPYC), summing to 12 min.", "r²SCAN+rVV10 single point, 82 runs: from 4 s (36 atoms, 12 k-points) to 15 s (60 atoms, 2×2×2 k-mesh) on 16 vCPUs, summing to 13 min.", "r²SCAN DFPT permittivity and Born charges with their ground state (12 atoms, 72 k-points, further k-points of its own for the field's response): 11 s on 16 vCPUs (AMD EPYC).", "phono3py and FourPhonon, phonon Boltzmann transport with three-phonon scattering and randomly sampled four-phonon processes, after a fit of force constants to given forces (12 atoms, 693 three-phonon q-points): 3.3 min on 16 vCPUs (Intel Xeon).", "Together these used 5.4 vCPU-hours."]}}